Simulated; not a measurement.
{"formula": "Ag2BeSiTe4", "space_group": "I-4", "property": "second-order optical susceptibility", "method": {"name": "r²SCAN perturbation theory to third order, for the electrons at low frequency with the ions held, on the structure from r²SCAN+rVV10", "program": "The DFT code, with our own scripts for the figures over directions", "known_error": "In our tests on CdTe, ZnGeP₂, GaAs and ZnO, whose gaps in r²SCAN are under 1.5 eV, the largest entries were 1.2, 1.2, 1.35 and 3.2 times those measured with infrared light (ZnO's by Zu et al., arXiv:2304.14532), and a smaller entry was far rougher."}, "notes": ["The response has local fields but no excitons, and keeps r²SCAN's own gap, which is about 1.4 eV on its k-mesh, though a mesh can miss the band edges.", "d is half of χ⁽²⁾, in Voigt's notation with x, y and z along a, b and c. Symmetry, and Kleinman's at low frequency, gives the entries that aren't listed, and all change sign in the inverted crystal.", "A powder's d is Kurtz and Perry's root mean square over orientations, which ignores phase matching. The largest d is a size, without its sign.", "The values leave out spin–orbit coupling.", "The remaining notes are on the crystal's structure and ground state.", "r²SCAN+rVV10 puts Cu's and Ag's filled d levels too high, so such a compound's gap is typically 0.6 to 1.1 eV too narrow, and can close.", "With spin–orbit coupling a gap in r²SCAN+rVV10 is usually too narrow, so it needn't be nearer the real one than the gap without."], "values": {"powder_d_pm_per_V": 78.5, "largest_d_with_pump_and_harmonic_polarised_alike_pm_per_V": 107, "light_polarised_for_that_d": "at θ = 55° from z and φ = 37° from x", "d_pm_per_V": {"d14": 88.8, "d31": 26.9}, "refractive_indices_for_light_polarised": {"across c": 3.022, "along c": 2.991}, "miller_ratio_pm_per_V": 0.149}, "structure": {"cell": {"a": 6.233, "c": 11.372}, "sites": [["Ag", "2a", 0, 0, 0], ["Ag", "2c", 0, 0.5, 0.25], ["Be", "2b", 0, 0, 0.5], ["Si", "2d", 0, 0.5, 0.75], ["Te", "8g", 0.2118, 0.2455, 0.6205]], "relaxed_in": "r²SCAN+rVV10", "starting_structure": "a calculated one from the Alexandria database"}, "ground_state": {"method": "r²SCAN+rVV10", "program": "dft", "energy_above_hull_meV_per_atom": 4, "magnetic_order": "none"}, "notes_on_the_results": {"notes": ["Miller's ratio is the powder's d over the cube of the mean linear susceptibility. The run bounds its own numerical error at 4.26 pm/V in an entry of d."]}, "run_times": {"this_property": ["r²SCAN DFPT Raman tensors and χ⁽²⁾ with their ground state, 2 runs (8 atoms): 22 min (4×4×4 k-mesh, 288-point k-mesh for the field's response in a reduced basis) and 62 min (5×5×5 k-mesh, 640-point k-mesh for the field's response in a reduced basis) on 16 vCPUs (AMD EPYC)."]}}